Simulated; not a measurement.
{"formula": "Cr3Si", "space_group": "Pm-3n", "property": "relaxed structure and ground state", "method": {"name": "BLYP", "program": "dft", "in_general": "The crystal is relaxed with density functional theory in a plane-wave PAW code, using BLYP, a GGA functional, with spin. DFT starts from a learned potential's guess (PET-MAD or PET-OMat) where that lies near the starting structure, and from the starting structure too where the guess goes far. A few collinear magnetic orders are tried wherever a moment survives, and the relaxation keeps the starting symmetry unless such an order lowers it. All this is at 0 K, for perfectly ordered crystals, without zero-point energy, spin–orbit coupling, a Hubbard U or long-range dispersion forces."}, "values": {"volume_Å3_per_atom": 11.89, "density_g_per_cm3": 6.43, "formation_energy_eV_per_atom": -0.173, "band_gap_eV": 0.0, "magnetic_order": "none"}, "structure": {"cell": {"a": 4.565}, "sites": [["Cr", "6c", 0.25, 0, 0.5], ["Si", "2a", 0, 0, 0]], "relaxed_in": "BLYP", "starting_structure": "a measured one from the Crystallography Open Database", "before_relaxation": {"space_group": "Pm-3n", "cell": {"a": 4.555}, "sites": [["Cr", "6c", 0.25, 0, 0.5], ["Si", "2a", 0, 0, 0]]}}, "measured": ["Measured at an unlisted temperature: a = 4.555 Å (Arkiv foer Kemi, Mineralogi och Geologi, A 11, 1, 1933; COD 1010032). Cells that old were often given in kX units, and so may be 0.2% too short. The relaxed volume is 0.7% larger."], "notes_on_the_results": {"notes": ["Relaxed Cr₃Si: space group Pm-3n, 8 atoms in the primitive cell, 11.89 Å³ per atom, 6.43 g/cm³", "Neighbours: Cr has 10 Cr (2 at 2.28 and 8 at 2.80 Å) and 4 Si at 2.55 Å. Si has 12 Cr at 2.55 Å [icosahedron]. The shortest Si–Si distance is 3.95 Å.", "Formation energy: −0.173 eV per atom, from antiferromagnetic bcc Cr (space group Im-3m) and Si (space group Fd-3m).", "Magnetism: no moments. No lower state came from starting with parallel or opposed spins.", "Band gap (BLYP): none, so it is a metal. The density of states at the Fermi level, averaged over about 0.1 eV, is 0.74 per eV per atom."]}, "run_times": {"this_calculation": ["BLYP single point, 18 runs: from 3 s (8 atoms, 500 k-points, light settings) to 3.0 min (16 atoms, 250 k-points, spin-polarised, light settings) on 4 vCPUs, summing to 16 min.", "BLYP single point (16 atoms, 6×6×6 k-mesh, spin-polarised, light settings): 10 s on 16 vCPUs (Intel Xeon).", "BLYP relaxation (8 atoms, 500 k-points, 5 steps): 13 s on 4 vCPUs (Intel Xeon).", "BLYP relaxation, 2 runs (16 atoms, 160 k-points, spin-polarised, 7 steps): 26 to 40 s each on 16 vCPUs.", "BLYP single point with band energies, 2 runs (8 atoms, 500 k-points, bands at 91 k-points): 5 to 6 s each on 4 vCPUs (AMD EPYC).", "Together these used 84 vCPU-minutes."]}}